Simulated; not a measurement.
{"formula": "SrCeAsP", "space_group": "R3m", "property": "effective masses", "method": {"name": "r²SCAN+rVV10 without spin–orbit coupling or phonons, as the bare bands' conductivity masses, averaged over each edge's carriers at 300 K", "program": "The DFT code and BoltzTraP2 26.3.1"}, "notes": ["A carrier's mass is the harmonic mean over directions.", "The distance to the next band is the least at one k-point, among the states within 0.1 eV of the edge.", "A density-of-states mass gives the effective density of states at 300 K, and can lie under the conductivity mass where a band isn't parabolic.", "Spin–orbit coupling splits a degenerate valence top, and can make the holes' density-of-states mass lighter.", "Coordinates of k are in the reciprocal axes of the conventional cell.", "The remaining notes are on the crystal's structure and ground state.", "r²SCAN leaves the 4f electron of trivalent Ce at the Fermi level, which can make an insulator a metal. A partly filled 4f shell has several states in r²SCAN, and a calculation can end in one that is up to 0.1 eV per atom above the lowest."], "caution": "Some of these results are doubtful; see the notes after them.", "values": {"electron_mass_mₑ": 32, "electron_masses_by_direction_mₑ": {"in the ab plane": 35, "along c": 27}, "electron_density_of_states_mass_mₑ": 20, "effective_density_of_conduction_states_at_300_K_per_cm3": 2.3e+21, "conduction_bottom_at": "zone-boundary point k = (0, 0, 1.5)", "distance_to_the_next_conduction_band_eV": 0.05, "hole_mass_mₑ": 1.3, "hole_masses_by_direction_mₑ": {"in the ab plane": 1.1, "along c": 1.6}, "hole_density_of_states_mass_mₑ": 2.1, "effective_density_of_valence_states_at_300_K_per_cm3": 7.9e+19, "valence_top_at": "Γ", "distance_to_the_next_valence_band_eV": 0.0}, "structure": {"cell": {"a": 4.253, "c": 20.973}, "sites": [["Sr", "3a", 0, 0, 0], ["Ce", "3a", 0, 0, 0.4961], ["As", "3a", 0, 0, 0.2387], ["P", "3a", 0, 0, 0.759]], "relaxed_in": "r²SCAN+rVV10", "starting_structure": "a calculated one from the Alexandria database"}, "ground_state": {"method": "r²SCAN+rVV10", "program": "dft", "energy_above_hull_meV_per_atom": 7, "magnetic_order": "none"}, "notes_on_the_results": {"notes": ["Two bands meet at the valence top, to within 5 meV.", "HSE06 puts the conduction bottom at zone-boundary point k = (0, 0.5, 1), so the electrons' masses may differ from these.", "The conduction band may be cerium's 4f, which r²SCAN misplaces.", "The remaining notes are on the crystal's structure and ground state.", "At its size, the gap in r²SCAN+rVV10 is typically 20 to 40% too narrow, by our tests, and can be under half the real one.", "Its Ce comes out tetravalent, with no moment, which is doubtful in a compound without N, O, F or Cl: in our tests Ce was trivalent in all 30 such compounds that had a gap and a measured structure, though most of their formulas ask for that. So the real crystal, if it exists, may have moments on Ce, and then a narrower gap or none, whatever the method's usual error."], "on_the_method": {"known_error": "We have no test on bands as narrow as its electrons', whose masses depend strongly on the functional, and whose real carriers often hop as small polarons."}}, "run_times": {"this_property": ["r²SCAN+rVV10 single point with band energies, 7 runs (4 atoms, 242 k-points): from 12 s (bands at 1 k-point) to 50 s (bands at 293 k-points) on 4 vCPUs (Intel Xeon), summing to 3.4 min.", "BoltzTraP2, band interpolation and Boltzmann transport (4 atoms, 10 bands, 609 irreducible k-points): 49 s on 4 vCPUs (AMD EPYC).", "Together these used 17 vCPU-minutes."]}}